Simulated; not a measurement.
{"material": "amorphous SiO₂/largely crystalline HfO₂ with an oxide layer of Ho, at 10.9×10¹⁴ cations/cm²", "family": "thinner and thicker dipole layers between amorphous silica and largely crystalline hafnia", "design": {"dopant": "Ho", "codopant": null, "share": 50, "cations": 12}, "added_cations_1e14_per_cm2": {"Ho": 10.88}, "method": "Learned potentials made this structure. NEP89 quenched the two films, and PET-MAD relaxed them, and then, with every mass set to 25 u, melted the middle of the stack at 5000 K, held it at 3200 K for 4.5 ps, cooled it to 1400 K in 9 ps and then to 100 K, and relaxed it. r²SCAN in our DFT code at 500 eV (PAW, Γ point, dipole correction) then relaxed it for up to 12 steps, towards 0.12 eV/Å. Atoms tagged 0 stayed where the potentials put them, and those tagged 2 moved as one body. The undoped stacks' and crystalline oxides' values were calculated beforehand in our DFT code, with the same PAW files. A threshold shift is the vacuum step of a blank, which is the same stack with a layer of HfO₂, less this stack's. The learned potential is poor for open 4f shells, so it melted Y in place of Ho, and only the DFT relaxation tells the two apart. There Ho is trivalent, with its 4f electrons held in the core, so their levels are left out of the gap. The blank's layer has as many cations as this one. What HSE06 adds to the blank is taken from a blank with eight. No cell was tested for whether bonds still join the silica to the hafnia.", "check_against_measurements": "At this dose the method failed its check. With La, Al and Y, mean shifts from the blank were 0.37 V off, where predicting no shift gives 0.29, though the three came out in the measured order. From the stack with no layer, which wasn't the check's zero, they were 0.20 V off. The measured values were interpolated or scaled from other doses, and the other elements and quantities are unchecked at this one. No measured shift was compared for Ho.", "limits": "There is no silicon channel, gate metal or fixed charge, and the layer was put at the interface by hand. The potentials have no explicit long-range electrostatics. PET-MAD's energies favour large dipoles more than r²SCAN's do, so it probably exaggerates differences between layers. The slab's free faces can set its gap. The melt's height is fixed by an assumed volume for each oxide, which the added thickness mostly repeats.", "note": "This is one small glass. Its step scatters from glass to glass by 0.6 to 1.2 V, depending on the layer, so only the mean of many is a prediction. A state's shares are as our DFT code divides it among the atoms, and another division would give other shares.", "caution": "Some of these results are doubtful; see the notes after them.", "zero_of_the_shifts": "The blank only adds HfO₂ to HfO₂, which should shift nothing, yet its vacuum step lies 0.41 ± 0.05 V from that of the stack with no layer, for an unknown cause. So the zero of these shifts is unsure by about that much, and those from the blank were mostly more negative than the measured ones.", "threshold_shift_of_all_cells_V": {"mean": -0.715, "standard_error": 0.075, "cells": 128, "mean_from_the_stack_with_no_layer": -0.305}, "r2SCAN": {"vacuum_step_hafnia_less_silica_eV": -1.086, "slab_gap_eV": 4.294, "highest_filled_state_shares": {"O": 0.95, "Si": 0.0, "Hf": 0.02, "Ho": 0.03}, "lowest_empty_state_shares": {"O": 0.58, "Si": 0.03, "Hf": 0.08, "Ho": 0.3}, "threshold_shift_V": -0.897, "largest_force_left_eV_per_angstrom": 0.09, "dopants": {"Ho": {"effective_coordination_number": 5.42, "oxygen_bond_angstrom": 2.236, "share_of_its_oxygens_on_Si": 0.34, "share_of_its_oxygens_on_Hf": 0.63}}, "Si_O_Si_bridges": 42, "oxygens_on_one_Si": 12, "O_O_bonds": 0}, "structure_from_the_learned_potentials": {"cell_angstrom": [10.5, 10.5, 31.0], "elements": "O Si O O O O O O O O O O O Si Si Si O O Si Si O O O O Si Si O Si Si O Si O Si O O O O Si O Si Si O O O Si O O O O O Si O O O O O O O Si O Si O Si O O Si Si Si Si O O O Hf O O Hf Hf O O O O O O O O O O O O Hf O O O Hf O Hf O O O O O O Hf O Hf O O Hf Hf Hf O O Hf O O O Hf Hf O O O O Hf O Hf Hf O Hf O Hf O Hf O O Hf Hf O O O Hf O O O Hf Ho Ho O O O O O Ho O Ho O O O Ho Ho O Ho Ho Ho Ho O O O O Ho Ho O O O O", "tags": "011001110001000011001101111100011001001110000010100101100001111000110011111211222221112122211112112122211122112122221122112121221122211222111212111111111111111111111111111111", "positions_angstrom": [[9.02, 7.674, 6.306], [8.414, 7.76, 12.374], [3.254, 6.241, 10.8], [6.569, 7.898, 8.916], [5.704, 0.952, 7.958], [1.811, 8.336, 12.545], [8.44, 7.85, 10.749], [2.479, 1.846, 9.839], [7.184, 9.766, 6.368], [5.627, 4.313, 5.74], [6.888, 3.154, 7.625], [9.445, 4.112, 13.091], [9.786, 10.264, 6.266], [10.114, 6.482, 6.644], [3.222, 9.884, 6.586], [6.782, 3.162, 5.996], [9.056, 1.959, 11.615], [1.634, 5.937, 13.515], [4.653, 4.762, 7.006], [9.652, 3.538, 6.28], [5.747, 6.441, 10.675], [0.782, 6.521, 10.913], [3.261, 10.345, 8.138], [5.671, 2.559, 10.036], [4.434, 7.117, 11.35], [1.953, 6.058, 9.889], [1.994, 9.867, 10.427], [0.906, 6.999, 12.48], [9.175, 4.836, 8.902], [6.327, 1.685, 5.506], [5.993, 0.391, 6.434], [7.937, 9.133, 13.009], [2.747, 9.459, 11.817], [0.166, 2.249, 6.139], [3.303, 5.57, 6.581], [0.999, 3.158, 11.794], [5.41, 5.811, 7.972], [2.508, 6.942, 6.998], [3.097, 0.12, 12.817], [5.211, 2.896, 11.568], [7.723, 8.83, 9.61], [2.224, 7.022, 8.591], [3.272, 8.268, 6.506], [9.987, 6.098, 8.236], [8.67, 9.215, 6.796], [1.891, 0.118, 5.965], [7.143, 10.124, 10.313], [4.352, 3.371, 7.842], [6.097, 4.228, 11.921], [10.084, 5.055, 5.834], [0.534, 0.724, 6.668], [9.627, 4.291, 10.353], [1.067, 7.062, 6.287], [2.828, 0.868, 16.041], [4.73, 6.535, 12.855], [8.748, 9.251, 8.418], [8.274, 3.358, 5.425], [9.363, 3.619, 7.864], [5.638, 2.512, 8.431], [3.628, 3.35, 11.594], [7.262, 2.098, 16.558], [4.157, 8.682, 11.351], [9.804, 3.358, 11.677], [4.597, 10.316, 5.866], [0.81, 0.624, 8.298], [6.348, 6.304, 9.171], [2.248, 3.182, 10.711], [6.076, 5.54, 12.85], [2.168, 0.381, 9.188], [7.698, 5.417, 9.166], [7.28, 3.724, 16.335], [1.949, 4.437, 9.677], [9.078, 10.37, 21.453], [8.851, 9.088, 19.889], [7.306, 8.932, 21.934], [2.037, 0.829, 25.143], [2.071, 10.236, 21.515], [0.236, 6.224, 21.686], [3.786, 7.228, 25.574], [3.785, 10.035, 25.515], [7.284, 10.037, 25.523], [7.287, 1.978, 25.573], [3.786, 4.786, 25.52], [0.478, 0.947, 21.179], [7.383, 3.698, 21.866], [7.35, 0.982, 21.735], [9.026, 4.832, 23.567], [0.246, 9.021, 21.919], [9.035, 7.554, 23.759], [9.035, 0.832, 25.145], [5.534, 10.08, 23.561], [2.598, 3.786, 15.415], [3.669, 6.083, 21.214], [5.52, 10.378, 21.534], [5.875, 1.384, 15.995], [2.036, 6.08, 25.147], [3.99, 3.554, 18.028], [7.242, 6.254, 21.655], [9.025, 10.081, 23.561], [0.18, 8.654, 17.773], [7.284, 4.788, 25.528], [5.535, 4.832, 23.566], [5.537, 0.831, 25.147], [0.568, 0.905, 18.219], [5.479, 5.148, 21.451], [3.845, 8.945, 21.902], [3.786, 1.976, 25.573], [0.287, 3.417, 24.047], [0.212, 2.309, 19.625], [1.831, 4.992, 21.303], [2.034, 4.828, 23.565], [9.138, 3.778, 19.667], [3.788, 8.666, 24.044], [2.037, 2.302, 23.755], [5.536, 7.553, 23.762], [2.033, 10.077, 23.56], [7.308, 7.703, 20.241], [9.075, 5.071, 21.432], [0.284, 10.036, 25.513], [0.287, 7.228, 25.573], [5.596, 1.32, 20.054], [8.916, 1.166, 19.754], [0.286, 8.665, 24.043], [3.628, 0.984, 21.438], [7.286, 3.422, 24.05], [7.352, 2.413, 20.233], [7.287, 7.23, 25.575], [3.787, 3.417, 24.047], [0.156, 3.696, 21.867], [3.93, 2.599, 20.064], [0.288, 1.977, 25.572], [9.035, 6.082, 25.15], [5.538, 2.304, 23.761], [5.706, 9.157, 19.96], [5.64, 8.024, 16.607], [5.537, 6.081, 25.151], [9.036, 2.305, 23.759], [0.285, 4.786, 25.518], [2.095, 9.09, 19.839], [2.518, 2.585, 17.125], [3.955, 3.663, 21.88], [2.036, 7.551, 23.757], [3.273, 1.171, 18.635], [7.286, 8.671, 24.047], [3.714, 5.583, 14.779], [3.926, 7.813, 19.863], [5.841, 4.992, 14.355], [8.594, 1.264, 16.264], [8.905, 6.426, 19.661], [6.963, 2.046, 18.182], [4.414, 6.278, 16.625], [5.776, 4.885, 17.782], [0.784, 3.395, 17.796], [0.659, 4.187, 14.392], [10.032, 5.214, 15.873], [4.118, 8.868, 17.777], [9.871, 7.269, 12.957], [0.237, 7.796, 19.999], [10.228, 5.236, 18.063], [5.607, 1.693, 12.582], [8.005, 5.36, 15.094], [5.382, 0.322, 18.071], [7.53, 0.569, 12.092], [2.024, 9.872, 17.692], [5.722, 3.872, 19.899], [7.453, 6.442, 12.911], [5.078, 8.977, 15.026], [6.943, 9.315, 17.506], [9.087, 10.213, 17.827], [4.398, 0.467, 14.496], [1.385, 5.939, 19.412], [7.077, 6.511, 16.625], [2.003, 3.264, 20.142], [5.773, 6.51, 19.464]]}, "structure_after_r2SCAN": {"cell_angstrom": [10.5, 10.5, 31.0], "elements": "O Si O O O O O O O O O O O Si Si Si O O Si Si O O O O Si Si O Si Si O Si O Si O O O O Si O Si Si O O O Si O O O O O Si O O O O O O O Si O Si O Si O O Si Si Si Si O O O Hf O O Hf Hf O O O O O O O O O O O O Hf O O O Hf O Hf O O O O O O Hf O Hf O O Hf Hf Hf O O Hf O O O Hf Hf O O O O Hf O Hf Hf O Hf O Hf O Hf O O Hf Hf O O O Hf O O O Hf Ho Ho O O O O O Ho O Ho O O O Ho Ho O Ho Ho Ho Ho O O O O Ho Ho O O O O", "tags": "011001110001000011001101111100011001001110000010100101100001111000110011111211222221112122211112112122211122112122221122112121221122211222111212111111111111111111111111111111", "positions_angstrom": [[9.02, 7.674, 6.306], [8.542, 7.773, 12.299], [3.285, 6.204, 10.805], [6.569, 7.898, 8.916], [5.704, 0.952, 7.958], [1.813, 8.377, 12.548], [8.518, 7.832, 10.685], [2.535, 1.846, 9.804], [7.184, 9.766, 6.368], [5.627, 4.313, 5.74], [6.888, 3.154, 7.625], [9.595, 4.162, 13.037], [9.786, 10.264, 6.266], [10.114, 6.482, 6.644], [3.222, 9.884, 6.586], [6.782, 3.162, 5.996], [9.146, 1.972, 11.587], [1.798, 5.918, 13.395], [4.653, 4.762, 7.006], [9.652, 3.538, 6.28], [5.749, 6.435, 10.66], [0.823, 6.543, 10.881], [3.261, 10.345, 8.138], [5.76, 2.661, 10.009], [4.448, 7.118, 11.327], [1.99, 6.048, 9.88], [1.978, 9.886, 10.432], [0.994, 6.98, 12.455], [9.175, 4.836, 8.902], [6.327, 1.685, 5.506], [5.993, 0.391, 6.434], [8.245, 9.166, 12.975], [2.77, 9.479, 11.802], [0.166, 2.249, 6.139], [3.303, 5.57, 6.581], [1.087, 3.165, 11.767], [5.41, 5.811, 7.972], [2.508, 6.942, 6.998], [3.195, 0.148, 12.759], [5.3, 2.977, 11.526], [7.734, 8.828, 9.612], [2.224, 7.022, 8.591], [3.272, 8.268, 6.506], [9.987, 6.098, 8.236], [8.67, 9.215, 6.796], [1.891, 0.118, 5.965], [7.198, 10.105, 10.384], [4.352, 3.371, 7.842], [6.135, 4.295, 11.981], [10.084, 5.055, 5.834], [0.534, 0.724, 6.668], [9.676, 4.304, 10.335], [1.067, 7.062, 6.287], [3.243, 1.213, 15.657], [4.784, 6.602, 12.849], [8.748, 9.251, 8.418], [8.274, 3.358, 5.425], [9.363, 3.619, 7.864], [5.638, 2.512, 8.431], [3.704, 3.349, 11.55], [7.894, 2.34, 16.037], [4.139, 8.67, 11.286], [9.891, 3.369, 11.644], [4.597, 10.316, 5.866], [0.81, 0.624, 8.298], [6.348, 6.304, 9.171], [2.326, 3.184, 10.669], [6.129, 5.61, 12.902], [2.168, 0.381, 9.188], [7.698, 5.417, 9.166], [7.827, 3.975, 16.01], [1.998, 4.431, 9.64], [9.812, 10.784, 20.923], [9.525, 9.547, 19.333], [8.009, 9.346, 21.378], [2.758, 1.248, 24.579], [2.795, 10.632, 20.958], [0.924, 6.646, 21.145], [4.507, 7.646, 25.011], [4.507, 10.453, 24.952], [8.006, 10.455, 24.959], [8.008, 2.397, 25.01], [4.507, 5.204, 24.957], [1.215, 1.36, 20.731], [8.051, 4.122, 21.315], [8.061, 1.393, 21.194], [9.747, 5.25, 23.003], [0.952, 9.415, 21.349], [9.756, 7.972, 23.196], [9.756, 1.25, 24.582], [6.256, 10.498, 22.998], [2.941, 3.983, 15.156], [4.339, 6.464, 20.606], [6.218, 10.794, 20.993], [6.483, 1.625, 15.543], [2.757, 6.498, 24.584], [4.581, 3.886, 17.526], [7.939, 6.692, 21.124], [9.746, 10.499, 22.998], [0.792, 9.15, 17.292], [8.005, 5.206, 24.965], [6.256, 5.25, 23.002], [6.258, 1.249, 24.583], [1.397, 1.404, 17.81], [6.208, 5.542, 20.855], [4.565, 9.334, 21.334], [4.507, 2.394, 25.009], [1.008, 3.835, 23.484], [0.872, 2.838, 19.286], [2.516, 5.452, 20.694], [2.755, 5.246, 23.001], [9.722, 4.235, 19.175], [4.509, 9.084, 23.481], [2.758, 2.72, 23.192], [6.257, 7.971, 23.198], [2.754, 10.495, 22.996], [7.986, 8.148, 19.686], [9.727, 5.54, 20.9], [1.005, 10.454, 24.949], [1.008, 7.646, 25.009], [6.315, 1.731, 19.518], [9.699, 1.617, 19.305], [1.008, 9.083, 23.48], [4.352, 1.382, 20.931], [8.007, 3.84, 23.486], [8.06, 2.8, 19.697], [8.009, 7.648, 25.012], [4.508, 3.835, 23.483], [0.838, 4.094, 21.223], [4.671, 2.993, 19.529], [1.009, 2.395, 25.008], [9.756, 6.5, 24.587], [6.26, 2.722, 23.198], [6.386, 9.572, 19.408], [6.259, 8.384, 16.079], [6.258, 6.499, 24.588], [9.757, 2.723, 23.196], [1.006, 5.204, 24.955], [2.784, 9.429, 19.313], [2.977, 2.822, 16.883], [4.745, 4.058, 21.314], [2.757, 7.969, 23.194], [4.018, 1.463, 18.197], [8.007, 9.089, 23.484], [3.855, 5.853, 14.794], [4.633, 8.211, 19.3], [5.955, 5.138, 14.425], [9.262, 1.64, 15.547], [9.576, 6.884, 19.142], [7.878, 2.026, 17.659], [4.849, 6.768, 16.411], [6.289, 5.279, 17.212], [1.273, 3.824, 17.42], [0.974, 4.064, 14.23], [10.462, 5.411, 15.492], [4.788, 9.309, 17.255], [9.93, 7.14, 12.94], [0.897, 8.228, 19.434], [10.715, 5.624, 17.605], [5.76, 1.746, 12.462], [8.524, 5.524, 14.659], [6.083, 0.624, 17.608], [7.69, 0.562, 12.14], [2.673, 10.23, 17.23], [6.471, 4.261, 19.272], [7.493, 6.522, 12.799], [5.639, 9.319, 14.506], [7.632, 9.601, 16.976], [9.723, 10.719, 17.324], [4.72, 0.708, 14.184], [1.965, 6.32, 18.846], [7.572, 6.799, 16.092], [2.751, 3.663, 19.586], [6.46, 6.898, 18.98]]}, "notes_on_the_results": {"known_limit": "Where our DFT code holds a lanthanide's 4f shell in the core, it uses pslibrary's PAW files with an added f projector. That projector was set by agreement with VASP, so a repeat in VASP isn't wholly independent. "}, "run_times": ["melt and quench of 2 cells with the learned potential PET-MAD, 64 runs (174 atoms): 2,765 to 5,926 s each on 4 vCPUs (AMD EPYC, Intel Xeon).", "r²SCAN relaxation in our DFT code, 128 runs (174 atoms): 174 to 1,104 s each on 16 vCPUs (AMD EPYC, Intel Xeon).", "HSE06 single point in our DFT code, 4 runs (174 atoms): 585 to 1,023 s each on 16 vCPUs (AMD EPYC, Intel Xeon)."]}